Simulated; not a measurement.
{"formula": "CrMnFe14", "space_group": "Cmmm", "property": "plasma frequency and Fermi velocity", "method": {"name": "r²SCAN", "program": "The DFT code and BoltzTraP2 26.3.1", "known_error": "In our tests on 28 metals, its plasma frequencies missed the measured ones by 13% in the median and were mostly too high, most of all in the magnets Fe and FeSn, at 1.7 and 2.6 times the measured."}, "notes": ["BoltzTraP2 interpolated the bands from 9121 irreducible k-points. The sums over the Fermi surface are at 300 K, without spin–orbit coupling. The plasma frequency is Drude's, unscreened. All electrons are taken to have one mean free path λ, which isn't calculated. Correlations that make electrons heavier are left out.", "These are the figures of the magnetic order that is given, and can change much with that order.", "The remaining notes are on the crystal's structure and ground state.", "r²SCAN puts the magnetic metals Cr, Fe and Co too low in energy beside many of their compounds, so one that has been made can seem unstable, most of all where that element is among its competing phases.", "r²SCAN can give a metal moments that are too large, or that the real one lacks, and can choose the wrong order."], "structure": {"cell": {"a": 5.753, "b": 8.128, "c": 8.143}, "sites": [["Cr", "2a", 0, 0, 0], ["Mn", "2b", 0.5, 0, 0], ["Fe", "2c", 0.5, 0, 0.5], ["Fe", "2d", 0, 0, 0.5], ["Fe", "4e", 0.25, 0.25, 0], ["Fe", "4f", 0.25, 0.25, 0.5], ["Fe", "8n", 0, 0.2531, 0.2481], ["Fe", "8o", 0.2506, 0, 0.2574]], "relaxed_in": "r²SCAN", "starting_structure": "a calculated one from the Alexandria database"}, "values": {"plasma_frequency_eV": 4.36, "rms_fermi_velocity_1e5_m_per_s": 3.62, "resistivity_times_mean_free_path_1e-16_ohm_m2": 11.7, "lowest_plasma_frequency_eV": 4.18, "highest_plasma_frequency_eV": 4.51, "resistivity_times_mean_free_path_along_best_axis_1e-16_ohm_m2": 9.91, "resistivity_times_mean_free_path_along_worst_axis_1e-16_ohm_m2": 13.7, "spin_polarisation_of_current_percent": 58}, "ground_state": {"method": "r²SCAN", "program": "dft", "energy_above_hull_meV_per_atom": 40, "magnetic_order": "ferrimagnetic"}, "notes_on_the_results": {"notes": ["The plasma frequency is 4.51 eV along b, 4.40 along a and 4.18 along c, with a root mean square of 4.36.", "The resistivity times λ is 9.91 × 10⁻¹⁶ Ω m² along a, 12.2 along b and 13.7 along c, with a harmonic mean of 11.7.", "The mean plasma frequency is 3.87 eV for the majority spin and 2.01 eV for the minority spin, which add in squares. In these sums the two spins have 0.17 and 0.49 states per eV and atom, with root-mean-square velocities of 6.32 and 1.93 × 10⁵ m/s. With one relaxation time, the current's spin polarisation is 58%, in favour of the majority spin."]}, "run_times": {"this_property": ["r²SCAN single point with band energies, 70 runs (16 atoms, 1,024 k-points, spin-polarised): from 46 s to 5.0 min (both of those: bands at 253 k-points) on 16 vCPUs, summing to 1.8 h.", "BoltzTraP2, band interpolation and Boltzmann transport, 4 runs (16 atoms, 27 bands): from 15 s (78 irreducible k-points) to 24 s (1,281 irreducible k-points) on 4 vCPUs (AMD EPYC), summing to 74 s.", "BoltzTraP2, band interpolation and Boltzmann transport, 2 runs (16 atoms, 28 bands): 56 s (3,543 irreducible k-points) and 4.8 min (9,121 irreducible k-points) on 32 vCPUs.", "Together these used 31 vCPU-hours."]}}